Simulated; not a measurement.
{"formula": "Mg2ZnP2", "space_group": "P3m1", "property": "point defect", "of": {"defect": "C on P's site", "site": ["P", "1c", "2/3", "1/3", 0.1335]}, "method": {"name": "HSE06 supercell at one k-point, with the atoms held where r²SCAN left them after a search in PBEsol, and corrected for its size", "program": "VASP 6.6.1, with our DFT code for the band gap and the permittivities, and pydefect 0.10.1 for the correction"}, "notes": ["Charges from +1 to −1 were calculated, in a supercell of 50 atoms whose images lie 9.6 Å apart. There, at one mean-value k-point, away from Γ, VASP relaxed eleven defect structures with PBEsol, and then, with r²SCAN, the best at each charge that the defect held. A relaxation stops, often at its first step in the second functional, once it is predicted to gain under 4 meV more in the first or 8 meV in the second, and that gain is counted. One that runs out of steps may have up to 50 meV left. The size correction (after Kumagai and Oba) uses a static permittivity of 22 to 26 by axis. Of two sites it is on the one that is lowest at a charge of −1, by 0.47 eV in PBEsol. Its other charges were started only there, and on another site its levels may differ.", "Only the nearest neighbours are listed, so longer bonds may be left out.", "A shallow level's depth isn't the hybrid's own, since the model takes its mass and permittivity from the study in r²SCAN.", "The remaining notes are on the crystal's structure and ground state.", "The gap in r²SCAN is typically 20 to 30% too narrow, by our tests."], "caution": "Some of these results are doubtful; see the notes after them.", "structure": {"cell": {"a": 4.015, "c": 6.551}, "sites": [["Mg", "1a", 0, 0, 0], ["Mg", "1b", "1/3", "2/3", 0.3596], ["Zn", "1c", "2/3", "1/3", 0.7272], ["P", "1a", 0, 0, 0.6099], ["P", "1c", "2/3", "1/3", 0.1335]], "relaxed_in": "r²SCAN", "starting_structure": "a calculated one from the Materials Project"}, "values": {"host_band_gap_eV": 1.65, "stable_charges": [0, -1], "transition_levels": [{"charges": "0/-1", "above_valence_band_eV": 0.0, "below_conduction_band_eV": 1.65, "kind": "shallow acceptor"}]}, "ground_state": {"method": "r²SCAN", "program": "our DFT code", "energy_above_hull_meV_per_atom": 15, "magnetic_order": "none"}, "notes_on_the_results": {"notes": ["VASP then ran HSE06 on two of the defect's structures and on the perfect cell, with the atoms held. Those are the states that were stable in r²SCAN or might become so, and the hybrid hasn't tested any other charge. The valence-band top is the perfect cell's highest level, moved by r²SCAN's step from its k-point to the true top, and the gap of 1.7 eV is HSE06's by our DFT code.", "As the Fermi level rises through the gap, the defect's charge goes from 0 to −1. (0/−1) is shallow: no deeper state of its hole was found, and a hydrogen-like model with a calculated band mass of 0.4 free-electron masses binds it by under 0.01 eV. No positive state was found to be stable in the gap.", "Counting from the valence-band top, the study from r²SCAN's energies, in the same gap, has (0/−1) shallow, under 0.01 eV from the valence-band top by a hydrogen-like model.", "At a charge of −1, it has 6 Mg at 2.17 to 2.28 Å, where P had 6 Mg at 2.48 to 2.75 Å and 1 Zn at 2.66 Å (of which 1 Zn is now 3.53 Å away), and one Zn atom has moved 0.7 Å away from the defect's site.", "In HSE06 some of the charge is in a band at a charge of 0, so that state is left out.", "These further numbers aren't settled. A state at a charge of 0 isn't counted, since some of the charge is in a band. If it is counted, then by HSE06's own states, at 0 and −1, (0/−1) lies 0.08 eV above the valence-band top. The energy of so spread a hole depends on the cell. At its one k-point, the perfect crystal's highest filled level lies 0.21 eV below the valence-band top, and the hole gains up to 0.14 eV by exchange with itself."], "on_the_method": {"known_error": "Only two deep acceptors' levels were checked, which were 0.06 and 0.13 eV deeper than measured."}}, "run_times": {"this_property": ["Our DFT code, r²SCAN single point (5 atoms, 144 k-points): 5 s on 4 vCPUs (AMD EPYC).", "Our DFT code, HSE06 single point with band energies (5 atoms, 196 k-points, bands at 3 k-points): 33 s on 16 vCPUs (AMD EPYC).", "Our DFT code, r²SCAN single point with band energies (5 atoms, 243 k-points, bands at 4 k-points): 6 s on 4 vCPUs (AMD EPYC).", "Our DFT code, r²SCAN DFPT Γ-point phonons, permittivity and Born charges with their ground state (5 atoms, 196 k-points, 600-point k-mesh for the density and further k-points of its own for the field's response): 52 s on 4 vCPUs (AMD EPYC 9R45).", "pydefect, finite-size charge corrections, 11 runs: 2 to 3 s each on 4 vCPUs (AMD EPYC), summing to 30 s.", "Its runs, timed or not, include those on the perfect crystal, and the semilocal search for the defect's structures."]}}